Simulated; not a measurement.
{"formula": "CsCdAsSe3", "space_group": "P2_1/c", "property": "point defect", "of": {"defect": "Cs vacancy"}, "method": {"name": "HSE06 supercell at one k-point, with the atoms held where r²SCAN+rVV10 left them after a search in PBEsol, and corrected for its size", "program": "VASP 6.6.1, with our DFT code for the band gap and the permittivities, and pydefect 0.10.1 for the correction", "known_error": "This sort of defect wasn't checked systematically, but donors' levels deeper than 0.1 eV were 0.3 eV from measured ones on average, and anion vacancies' 0.5 eV; it binds localised holes less deeply than our study in r²SCAN, by up to 2 eV in the widest gaps."}, "notes": ["Charges from +1 to −1 were calculated, in a supercell of 48 atoms whose images lie 12.5 Å apart. There, at one mean-value k-point, away from Γ, VASP relaxed six defect structures with PBEsol, and then, with r²SCAN+rVV10, the best at each charge that the defect held. A relaxation stops, often at its first step in the second functional, once it is predicted to gain under 4 meV more in the first or 8 meV in the second, and that gain is counted. One that runs out of steps may have up to 50 meV left. The size correction (after Kumagai and Oba) uses a static permittivity of 6.5 to 10.5 by axis.", "The remaining notes are on the crystal's structure and ground state.", "The gap in r²SCAN+rVV10 is typically 20 to 30% too narrow, by our tests."], "caution": "Some of these results are doubtful; see the notes after them.", "structure": {"cell": {"a": 10.377, "b": 6.886, "c": 14.674, "beta": 132.18}, "sites": [["Cs", "4e", 0.1169, 0.207, 0.1818], ["Cd", "4e", 0.4818, 0.1714, 0.1425], ["As", "4e", 0.4027, 0.6441, 0.0321], ["Se", "4e", 0.2085, 0.1148, 0.4719], ["Se", "4e", 0.2535, 0.6848, 0.3446], ["Se", "4e", 0.3387, 0.6533, 0.6341]], "relaxed_in": "r²SCAN+rVV10", "starting_structure": "a measured one from the Crystallography Open Database"}, "values": {"host_band_gap_eV": 2.83, "stable_charges": [0, -1], "further_charges_may_be_stable": true, "transition_levels": [{"charges": "0/-1", "above_valence_band_eV": null, "below_conduction_band_eV": null}]}, "ground_state": {"method": "r²SCAN+rVV10", "program": "our DFT code", "energy_above_hull_meV_per_atom": 0, "magnetic_order": "none"}, "notes_on_the_results": {"notes": ["VASP then ran HSE06 on three of the defect's structures and on the perfect cell, with the atoms held. Those are the states that were stable in r²SCAN or might become so, and the hybrid hasn't tested any other charge. The valence-band top is the perfect cell's highest level, moved by r²SCAN's step from its k-point to the true top, and the gap of 2.8 eV is HSE06's by our DFT code.", "A carrier is widely spread in the hybrid. In so small a cell its exchange with itself and the size correction then make its level too deep, so that isn't settled. In our tests such acceptors came out 0.15 to 0.35 eV deeper than measured.", "As the Fermi level rises through the gap, the defect's charge goes from 0 to −1. (0/−1) isn't settled, and came out 0.35 eV above the valence-band top and 2.48 eV below the conduction-band bottom. No positive state was found to be stable in the gap (but no starting structure put a second hole into the first one's distortion).", "Counting from the valence-band top, the study from r²SCAN+rVV10's energies, in the same gap, has (0/−1) at 0.55 eV. That study's energy at a charge of 0 isn't plain r²SCAN's, whose self-interaction tends to spread a carrier. The trapped hole's energy is taken from its orbital, as calculated in the same structure without that carrier.", "At a charge of −1, its 8 nearest Se (at first 3.60 to 4.01 Å away) move by under 0.05 Å on average, its 2 nearest As (at first 3.82 to 4.15 Å away) move by under 0.05 Å on average, and its nearest Cd (at first 4.20 Å away) moves about 0.05 Å inwards. At a charge of 0, with one unpaired electron and 40% of the atoms' spin on four Se and one As, its 8 nearest Se (at first 3.60 to 4.01 Å away) move by up to 0.1 Å outwards and 0.1 Å inwards, its 2 nearest As (at first 3.82 to 4.15 Å away) move by under 0.05 Å on average, and its nearest Cd (at first 4.20 Å away) moves about 0.05 Å inwards.", "At a charge of 0 a carrier has a wide orbital, which in so small a cell gains up to 0.08 eV too much by exchange with itself, so it may be bound that much less. With self-interaction taken out, the study in r²SCAN traps a hole 0.55 eV from the valence-band top, at a charge of 0. Methods can differ by half an eV or more on such a carrier, even on one structure.", "The study in r²SCAN has these doubts, which the hybrid hasn't tested. With the Fermi level at the valence-band top, Cd on Cs's site and a distant vacancy of Cd together cost 0.8 eV less, so there this vacancy may turn into such a pair.", "HSE06 often makes so wide a gap too narrow, by a few tenths of an eV or, in the widest, by over 2 eV, so levels may lie further from one edge or both than is given, and one just inside the true gap may be missed."]}, "run_times": {"this_property": ["Our DFT code, r²SCAN single point (24 atoms, 18 k-points): 27 s on 4 vCPUs (AMD EPYC).", "Our DFT code, r²SCAN single point (24 atoms, 54 k-points): 19 s on 16 vCPUs (AMD EPYC).", "Our DFT code, r²SCAN single point with band energies, 4 runs (24 atoms): from 15 s (45 k-points, bands at 4 k-points) to 35 s (18 k-points, bands at 58 k-points) on 16 vCPUs, summing to 1.7 min.", "Our DFT code, HSE06 single point with band energies (24 atoms, 18 k-points, bands at 3 k-points): 6.3 min on 32 vCPUs (Intel Xeon).", "Our DFT code, r²SCAN DFPT Γ-point phonons, permittivity and Born charges with their ground state (24 atoms, 24 k-points, further k-points of its own for the field's response): 8.0 min on 16 vCPUs (Intel Xeon).", "pydefect, finite-size charge corrections, 16 runs: 2 to 4 s each on 4 vCPUs (AMD EPYC), summing to 39 s.", "Its runs, timed or not, include those on the perfect crystal, and the semilocal search for the defect's structures."]}}